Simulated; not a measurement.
{"formula": "SrY2O4", "space_group": "Fd-3m", "property": "point defect", "of": {"defect": "Y on Sr's site"}, "method": {"name": "DD-RSH-CAM supercell at one k-point, with the atoms held where r²SCAN left them after a search in PBEsol, and corrected for its size", "program": "VASP 6.6.1, with our DFT code for the band gap and the permittivities, and pydefect 0.10.1 for the correction"}, "notes": ["Charges from +1 to −1 were calculated, in a supercell of 56 atoms whose images lie 9.8 Å apart. There, at one mean-value k-point, away from Γ, VASP relaxed nine defect structures with PBEsol, and then, with r²SCAN, the best at each charge that the defect held. A relaxation stops, often at its first step in the second functional, once it is predicted to gain under 4 meV more in the first or 8 meV in the second, and that gain is counted. One that runs out of steps may have up to 50 meV left. The size correction (after Kumagai and Oba) uses a static permittivity of 13.0.", "Only the nearest neighbours are listed, so longer bonds may be left out.", "In our tests on nine oxides of Zn, Cd or main-group metals, DD-RSH-CAM's gap was always wider than the measured one, by 0.7 eV on average. So this gap may be too wide, and levels may lie nearer one edge or both than is given.", "The remaining notes are on the crystal's structure and ground state.", "The gap in r²SCAN is typically 20 to 30% too narrow, by our tests."], "caution": "Some of these results are doubtful; see the notes after them.", "structure": {"origin_choice": 2, "cell": {"a": 9.78}, "sites": [["Sr", "8a", 0.125, 0.125, 0.125], ["Y", "16d", 0.5, 0.5, 0.5], ["O", "32e", 0.2669, 0.2669, 0.2669]], "relaxed_in": "r²SCAN", "starting_structure": "a calculated one from the Open Quantum Materials Database"}, "values": {"host_band_gap_eV": 6.84, "stable_charges": [1, 0], "further_charges_may_be_stable": true, "transition_levels": [{"charges": "+1/0", "above_valence_band_eV": 6.63, "below_conduction_band_eV": 0.21}]}, "ground_state": {"method": "r²SCAN", "program": "our DFT code", "energy_above_hull_meV_per_atom": 26, "magnetic_order": "none"}, "notes_on_the_results": {"notes": ["VASP then ran DD-RSH-CAM on three of the defect's structures and on the perfect cell, with the atoms held. Those are the states that were stable in r²SCAN or might become so, and the hybrid hasn't tested any other charge. The valence-band top is the perfect cell's highest level, moved by r²SCAN's step from its k-point to the true top, and the gap of 6.8 eV is DD-RSH-CAM's by our DFT code. DD-RSH-CAM's share of exact exchange falls from 100% at short range to 29% at long range, which is the inverse of the crystal's electronic permittivity, and is half way between at 0.4 Å.", "As the Fermi level rises through the gap, the defect's charge goes from +1 to 0. (+1/0) lies 6.63 eV above the valence-band top and 0.21 eV below the conduction-band bottom. No negative state was found to be stable in the gap (but no starting structure put a second electron into the first one's distortion).", "Counting from the valence-band top, the study from r²SCAN's energies, in HSE06's gap of 5.3 eV, has (+1/0) at 5.00 eV. That puts (+1/0) 0.28 eV below HSE06's conduction-band bottom. That study's energy at a charge of 0 isn't plain r²SCAN's, whose self-interaction tends to spread a carrier. The trapped electron's energy is taken from its orbital, as calculated in the same structure without that carrier. Not all of that study's levels are settled.", "At a charge of +1, it has 4 O at 2.20 Å, where Sr had 4 O at 2.40 Å. At a charge of 0, with one unpaired electron and 59% of the atoms' spin on three Y, it has 4 O at 2.22 to 2.28 Å, where Sr had 4 O at 2.40 Å.", "At a charge of −1 the extra electrons spread widely from each of the search's usual starting structures that settled in PBEsol, whose conduction band lies too low. So three distorted starting structures were relaxed again at a k-point where that band lies 0.78 eV higher. None gave a settled structure with those electrons localised in the gap. A DX centre isn't ruled out.", "The remaining notes are on the crystal's structure and ground state.", "The crystal lies 26 meV per atom above another structure of this formula, a measured one (COD 2002282) in space group Pnma."], "on_the_method": {"known_error": "This sort of defect wasn't checked systematically, but donors' levels deeper than 0.1 eV were 0.4 eV from measured ones on average, and anion vacancies' 0.2 eV."}}, "run_times": {"this_property": ["Our DFT code, r²SCAN DFPT permittivity and Born charges with their ground state (14 atoms, 4×4×4 k-mesh, further k-points of its own for the field's response): 11 s on 16 vCPUs (AMD EPYC).", "Our DFT code, RPA@r²SCAN dielectric matrix at one q-point with its ground state (14 atoms, 4 k-points, 976 empty bands, 150 eV screening cutoff): 15 s on 16 vCPUs (AMD EPYC).", "Our DFT code, DD-RSH-CAM single point (14 atoms, 3×3×3 k-mesh): 16 s on 16 vCPUs (AMD EPYC).", "Our DFT code, DD-RSH-CAM's screened stand-in single point with band energies (14 atoms, 3×3×3 k-mesh, bands at 1 k-point): 20 s on 16 vCPUs (AMD EPYC).", "Our DFT code, r²SCAN single point (14 atoms, 4×4×4 k-mesh): 7 s on 4 vCPUs (AMD EPYC).", "Our DFT code, HSE06 single point with band energies (14 atoms, 3×3×3 k-mesh, bands at 1 k-point): 18 s on 16 vCPUs (AMD EPYC).", "Our DFT code, r²SCAN single point with band energies (14 atoms, 5×5×5 k-mesh, bands at 4 k-points): 9 s on 4 vCPUs (AMD EPYC).", "Our DFT code, r²SCAN DFPT Γ-point phonons, permittivity and Born charges with their ground state (14 atoms, 4×4×4 k-mesh, further k-points of its own for the field's response): 29 s on 16 vCPUs (AMD EPYC).", "pydefect, finite-size charge corrections, 13 runs: 2 to 4 s each on 4 vCPUs, summing to 28 s.", "Its runs, timed or not, include those on the perfect crystal, and the semilocal search for the defect's structures."]}}